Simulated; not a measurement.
{"formula": "Y6ZrO12", "space_group": "R-3", "property": "Bader charges", "method": {"name": "r²SCAN, with Bader's analysis of the density", "program": "our DFT code", "known_error": "In our tests on over 100 crystals, our DFT code's and VASP's mean charges of an element differed by 0.01 e in the median, and by about 0.3 e at most, in perchlorates, where our DFT code's match a calculation with all the electrons."}, "notes": ["Sites are numbered by element in the order of the structure's list, and are given only where an element's atoms differ by 0.05 e or more.", "A range is over the atoms of one site, which the magnetic order or its distortion makes unlike.", "A Bader charge is not an oxidation state: in a salt it's usually smaller, and in an alloy it also counts how the atoms share the space.", "Our own script averages the atoms' charges, and gives any maximum of the density on a bond between two like atoms of a non-metal or metalloid to those atoms.", "The remaining notes are on the crystal's structure and ground state.", "Where the moments lie on non-metals, the gap in r²SCAN can be far narrower than a hybrid functional's.", "r²SCAN can choose the wrong magnetic order, or give one to a crystal that really has none."], "caution": "The crystal's structure or ground state is in some doubt; see the notes after the results.", "values": {"mean_charges_e": {"Y": 2.24, "Zr": 2.67, "O": -1.34}, "charges_of_unlike_sites_e": {"O1": -1.43, "O2": {"from": -1.4, "to": -1.17}}, "mean_basin_volumes_Å3": {"Y": 12.4, "Zr": 10.3, "O": 14.8}}, "structure": {"cell": {"a": 9.9, "c": 9.264}, "sites": [["Y", "18f", 0.0592, 0.265, 0.655], ["Zr", "3a", 0, 0, 0], ["O", "18f", 0.0404, 0.204, 0.8918], ["O", "18f", 0.0482, 0.2269, 0.3976]], "relaxed_in": "r²SCAN", "starting_structure": "a calculated one from the Alexandria database"}, "ground_state": {"method": "r²SCAN", "program": "our DFT code", "energy_above_hull_meV_per_atom": 78, "magnetic_order": "antiferromagnetic", "kind_of_order_is_decided_in_this_method": false}, "notes_on_the_results": {"notes": ["The remaining notes are on the crystal's structure and ground state.", "The magnetic order is undecided, since the lowest states are too close to rank with confidence.", "In its magnetic order, a distortion strains the crystal by up to 2.0% and shifts atoms by up to 0.10 Å, which is averaged out in the structure that is given."]}, "run_times": {"this_property": ["Our DFT code, r²SCAN single point with Bader charges (38 atoms, 216 k-points, spin-polarised): 2.6 min on 16 vCPUs (AMD EPYC)."]}}